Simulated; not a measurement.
{"formula": "Ca2GeTe3", "space_group": "Immm", "property": "electric field gradients and quadrupole couplings", "method": {"name": "r²SCAN+rVV10", "program": "dft", "known_error": "In our tests on 74 crystals, 83 quadrupole couplings of various elements lay typically 10% from the measured ones, and within 25% four times in five, though small ones can be far off."}, "notes": ["The gradients are for atoms at rest. Vzz is the tensor's principal value of largest size. A coupling is the size of eQVzz/h, for the isotope's tabulated quadrupole moment Q (Stone, IAEA, INDC(NDS)-0833, 2021). A site's number counts its element's sites in the structure's order.", "Spin–orbit coupling is left out, which can move the gradients at and beside Te. In our tests it moved some heavy elements' by next to nothing, and Bi's in Bi₂Se₃ by over half.", "The remaining notes are on the crystal's structure and ground state.", "The gap in r²SCAN+rVV10 is typically 20 to 30% too narrow, by our tests."], "caution": "Some of these results are doubtful; see the notes after them.", "values": {"sites": {"Ca": {"Vzz_1e21_V_per_m2": -0.53, "asymmetry": 0.42, "Vzz_axis": "along b (towards a neighbouring Te)", "isotope": "43Ca", "quadrupole_coupling_size_MHz": 0.524, "highest_NQR_line_MHz": 0.11}, "Ge": {"Vzz_1e21_V_per_m2": -0.5, "asymmetry": 0.91, "isotope": "73Ge", "quadrupole_coupling_size_MHz": 2.39, "highest_NQR_line_MHz": 0.37}, "Te1": {"Vzz_1e21_V_per_m2": 32.1, "asymmetry": 0.11}, "Te2": {"Vzz_1e21_V_per_m2": -15.6, "asymmetry": 0.11}}}, "structure": {"cell": {"a": 4.404, "b": 6.221, "c": 13.285}, "sites": [["Ca", "4i", 0, 0, 0.3322], ["Ge", "2a", 0, 0, 0], ["Te", "2d", 0.5, 0, 0.5], ["Te", "4j", 0.5, 0, 0.1579]], "relaxed_in": "r²SCAN+rVV10", "starting_structure": "a calculated one from the Alexandria database"}, "ground_state": {"method": "r²SCAN+rVV10", "program": "dft", "energy_above_hull_meV_per_atom": 71, "magnetic_order": "none"}, "notes_on_the_results": {"notes": ["Where the asymmetry is near 1, Vzz's sign and axis say little."]}, "run_times": {"this_property": ["r²SCAN+rVV10 single point with electric field gradients (6 atoms, 192 k-points): 11 s on 4 vCPUs (AMD EPYC)."]}}